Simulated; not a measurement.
{"formula": "Ca2ZrTiAs4", "space_group": "P2/m", "property": "orbital make-up of the electronic states", "method": {"name": "r²SCAN, with Löwdin's projections of the states", "program": "our DFT code", "known_error": "In our tests on 61 crystals, our DFT code and VASP agreed within 0.05 eV on a centre and 1 point on a share nine times in ten, but another choice of orbitals often changes a share by 10 to 60% of itself, and typically moves a centre by 0.1 eV, or by 0.3 for an early metal's d and 0.7 for a metal's p."}, "notes": ["Our DFT code projects the states on free atoms' orbitals, made orthogonal by Löwdin's method, and our own script averages over energy, so counts and shares are approximate.", "A shell's centre is the mean energy of the middle 80% of its filled states, over all its element's atoms, and its marks are the means around their 10% and 90% points. Its count includes its share of the bonds, so a formally empty shell has one too.", "Energies are from the Fermi level, and states are counted down to −17 eV. A shell may have gaps between its marks, so its centre is a mean and needn't be a level. Weight in a distant band can pull a mark far out, and the centre too.", "Densities of states are of both spins, and are converged to about 5%, except beside narrow peaks and in dips. Those at the Fermi level are averaged over about 0.1 eV, so beside a steep edge they take in its tail.", "The rest of the states lies in shells that aren't named, such as most elements' outer s, or in no orbital, as between the atoms. Most metals' empty p shells aren't projected on, so their neighbours' counts and shares take in part of that weight.", "The empty d shell of Ca is projected on for the shares, and not for the counts.", "The d shell of Ca is wide enough to take in part of the neighbours' states, so its weight at the Fermi level can be too high."], "structure": {"cell": {"a": 6.746, "b": 3.899, "c": 7.113, "beta": 108.46}, "sites": [["Ca", "1a", 0, 0, 0], ["Ca", "1e", 0.5, 0.5, 0], ["Zr", "1f", 0, 0.5, 0.5], ["Ti", "1g", 0.5, 0, 0.5], ["As", "2m", 0.2493, 0, 0.7226], ["As", "2n", 0.2695, 0.5, 0.2831]], "relaxed_in": "r²SCAN", "starting_structure": "a calculated one from the Alexandria database"}, "values": {"filled_shells": {"Zr 4d": {"electrons_per_atom": 2.8, "centre_eV": null, "lower_mark_eV": null, "upper_mark_eV": -1.3}, "Ti 3d": {"electrons_per_atom": 2.7, "centre_eV": -2.4, "lower_mark_eV": null, "upper_mark_eV": -1.0}, "As 4s": {"electrons_per_atom": 1.7, "centre_eV": -10.59, "lower_mark_eV": -11.3, "upper_mark_eV": -9.2}, "As 4p": {"electrons_per_atom": 4.2, "centre_eV": -2.51, "lower_mark_eV": -4.0, "upper_mark_eV": -1.0}}, "states_at_the_fermi_level_per_eV_per_atom": 0.17, "mean_states_per_eV_per_atom_in_ranges_from_the_fermi_level": {"−1.5 to 0 eV": 0.4, "−0.3 to 0 eV": 0.14, "0 to 0.3 eV": 0.19, "0 to 1.5 eV": 0.53}, "shares_at_the_fermi_level_percent": {"As 4p": 35, "Ti 3d": 30, "Zr 4d": 17, "Ca 3d": 14, "the rest": 4}, "states_at_the_fermi_level_per_eV_per_atom_of_its_element": {"Ca 3d": 0.094, "Zr 4d": 0.23, "Ti 3d": 0.4, "As 4s": 0.001, "As 4p": 0.12}}, "ground_state": {"method": "r²SCAN", "program": "our DFT code", "energy_above_hull_meV_per_atom": 13, "magnetic_order": "none"}, "notes_on_the_results": {"notes": ["Part of Zr 4d lies far down, among the s bands, which pull its lower mark down to −8.0 eV, and can pull its centre too, which comes out at −2.93 eV, so neither is given as a value.", "Part of Ti 3d lies far down, among the s bands, which pull its lower mark down to −5.6 eV, so that isn't given as a value.", "Within 1.5 eV of the Fermi level the density of states, per eV and atom and averaged over about 0.1 eV, is highest (0.97) at +1.15 eV. It stays above half of that from +0.48 to +1.33 eV. Within 1.5 eV of the Fermi level it is lowest (0.14) at −0.10 eV."]}, "run_times": {"this_property": ["Our DFT code, r²SCAN single point with density of states, 2 runs (8 atoms, 324 k-points, 1,870-point k-mesh for the density of states): 21 to 34 s each on 16 vCPUs (AMD EPYC).", "Of these, the runs added for the analysis of the shells (methods run: r²SCAN) used 9.1 vCPU-minutes.", "Of these, the runs added for the analysis of the Fermi level (methods run: r²SCAN) used 5.6 vCPU-minutes.", "A calculation may also rest on runs that weren't added for it."]}}